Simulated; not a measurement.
{"what": "The passage of one Ru atom through monolayer h-BN with a four-atom hole (one B and its three neighbours).", "series": ["Metals through monolayer h-BN with a four-atom hole (one B and its three neighbours) (the metal changes)", "Ru through openings in monolayer h-BN (the opening changes)"], "method": "Plane-wave PAW DFT in our DFT code, with a smooth cutoff about 510 eV, Gaussian smearing of 0.01 eV, a dipole correction and a search for lower electronic states at each minimum and top. Structures, and every value that names no other method, are from r²SCAN+rVV10 on Γ alone, at its own lattice constant. The values of HSE06+rVV10, rev-vdW-DF2, RPBE are single points at those structures, and not their own minima or saddles. HSE06's rVV10 has our DFT code's own fitted damping. RPBE has no dispersion. The periodic cell is neutral, with one guest, and the sheet free-standing, with no substrate, metal film or field. Energies are static, with no zero-point or thermal terms, and with collinear spin and no spin–orbit coupling.", "search": "The learned potential PET-MAD-S 1.6 proposed the structures: it dropped the atom on up to ten spots of each face (or of one, where they're alike) and put it at 16 random places in the sheet, all within 3.1 Å of the defect's middle. The minima and tops given here were then relaxed in r²SCAN+rVV10, with every atom free and the cell fixed, the tops by a climbing elastic band. The atom was also dropped into the widest channel in r²SCAN+rVV10 itself. The path is the lowest over all those hops, which may be joined through copies by symmetry. Hops that looked far lower than the highest weren't climbed. No path was tried on which the atom stays behind in place of one of the sheet's, so a lower route may exist.", "lab_check": "The barriers are unchecked, as we found no measured one for a metal's passage through a known opening. Against related measurements, mostly on supported sheets or bulk crystals, r²SCAN+rVV10 missed two of our marks. Taking a top under the free atom's energy plus 0.3 eV as passable, it gave 4 of 5 reported outcomes (3 of them inferred with DFT's help), but not the only one that was blocked, Au at bilayer silica. For K on graphene it gave a binding 46% (0.46 eV) stronger, and a height just over 7% lower, than those on graphite, against marks of 25% and 7%. It met our marks on 6 bond lengths in graphene's holes (1.2% off on average; 4 are EXAFS fits of N-doped carbon powders) and on adatoms' sites and magnetism (5 of 6 right, but not Co's site).", "known_errors": "The search can miss a lower path or minimum. A second one, with other random starts and twice the effort, moved 5 of 58 random cases' barriers by over 0.1 eV: one down by 0.4 eV (53%), and four up by 8 to 14%. Another learned potential led DFT to a barrier over 0.1 eV lower in 2 of 27 (by 4 to 5%), and to such a deeper minimum in 1 of 28 (by 7% of its binding). Cells about twice as large moved 10 barriers by 0.05 eV on average (1.5% of their mean, but 45% of the smallest), and their binding energies by up to 7%, though the cases that depend most on the k-mesh weren't among them. In 4 cases VASP, on the same structures, differed by up to 0.02 eV in the barrier (at most 8%) and up to 0.13 eV in the binding energy (29% of that one).", "definitions": "A minimum counts if the guest has pulled none of the sheet's atoms from its place and lies within 3.9 Å of the defect's axis, or else only where no other was found. A landing is the lowest such one that an atom dropped from that side relaxed into, which can lie within the sheet, or at which the proposed paths stopped at over 0.5 Å from the middle on that side, if the way from there has the same top. A barrier is the path's top over that landing, so it leaves out the energy to get away again afterwards. The binding energy is the free atom's and the empty sheet's, less that of the deepest minimum that counts, which needn't lie on the path. A height is over the sheet's middle plane, as that lies about the atom. The solid metal is hcp Ru.", "empty_sheet": {"cell": "B35N33", "unstrained_lattice_constant_A": 2.499, "faces_are_alike": true, "widest_straight_channel_radius_to_the_nuclei_A": 2.35, "buckling_A": 0.0, "cell_moment_muB": {"r²SCAN+rVV10": 0.0, "HSE06+rVV10": 0.0, "rev-vdW-DF2": 0.0, "RPBE": 0.0}, "highest_filled_and_lowest_empty_level_from_the_upper_vacuum_eV": {"r²SCAN+rVV10": [-6.24, -2.05], "HSE06+rVV10": [-6.78, -1.82]}, "about": "This is the lowest form that was found from starts near the plain cut. One whose atoms have hopped to other sites could be lower.", "largest_move_as_the_opening_relaxed_A": 0.27}, "free_atom_moment_muB": {"r²SCAN+rVV10": 4.0, "HSE06+rVV10": 4.0, "rev-vdW-DF2": 4.0, "RPBE": 4.0}, "outcome": "From above the atom relaxes as far as it does from below, so no barrier was found on the way in. What holds it back is the depth of its minimum. In r²SCAN+rVV10 the opening holds the atom 3.5 eV more tightly than the perfect sheet does, so getting away costs more than passing.", "energies": {"barrier_from_above_eV": {"r²SCAN+rVV10": 0.0}, "binding_energy_eV": {"r²SCAN+rVV10": 4.33, "HSE06+rVV10": 4.04, "rev-vdW-DF2": 4.3, "RPBE": 3.34}, "deepest_minimum_over_the_solid_metal_eV": {"r²SCAN+rVV10": 2.34}, "deepest_minimum_over_an_adatom_on_the_perfect_sheet_eV": {"r²SCAN+rVV10": -3.45, "HSE06+rVV10": -3.24, "rev-vdW-DF2": -3.15, "RPBE": -3.0}}, "agreement": {"binding_energy": "The 4 functionals span 0.99 eV (23% of r²SCAN+rVV10's value), and agree on the sign."}, "landing_from_above": {"height_A": -0.0, "nearest_neighbours_A": {"B": [2.07, 2.09, 2.47]}, "guest_hirshfeld_moment_muB": 1.7, "guest_bader_charge_e": 0.06, "largest_move_of_a_sheet_atom_A": 0.25, "cell_moment_muB": {"r²SCAN+rVV10": 2.0, "HSE06+rVV10": 2.0, "rev-vdW-DF2": 2.0, "RPBE": 2.0}, "highest_filled_and_lowest_empty_level_from_the_upper_vacuum_eV": {"r²SCAN+rVV10": [-4.52, -2.99], "HSE06+rVV10": [-5.04, -2.49]}}, "structures": {"about": "Cartesian positions in Å, from r²SCAN+rVV10, of the guest and of 24 of the sheet's atoms about its way.", "cell": [[14.996, 0.0, 0.0], [-7.498, 12.987, 0.0], [0.0, 0.0, 14.0]], "empty": ["B -1.00 2.13 0.00", "N -1.22 3.57 0.00", "B 2.49 -4.29 0.00", "B 1.34 -1.93 0.00", "N 2.48 -2.84 0.00", "B 2.34 -0.19 0.00", "N 3.70 -0.73 0.00", "B 1.00 2.13 0.00", "N 2.26 1.31 0.00", "B 0.00 4.34 0.00", "N 1.22 3.57 0.00", "B 3.76 -2.17 0.00", "B 4.96 -0.01 0.00", "B 3.61 2.09 0.00", "B 2.47 4.30 0.00", "N -3.70 -0.73 0.00", "B -3.76 -2.17 0.00", "N -2.48 -2.84 0.00", "B -2.34 -0.19 0.00", "B -3.61 2.09 0.00", "N -2.26 1.31 0.00", "B 0.00 -4.17 0.00", "B -1.34 -1.93 0.00", "N 0.00 -2.61 0.00"], "landing_from_above": ["Ru 0.34 -0.17 0.00", "B -1.05 2.13 0.00", "N -1.20 3.57 0.00", "B 2.47 -4.30 0.00", "B 1.18 -2.08 0.00", "N 2.44 -2.84 0.00", "B 2.40 0.02 0.00", "N 3.69 -0.69 0.00", "B 1.14 2.17 0.00", "N 2.44 1.48 0.00", "B 0.01 4.35 0.00", "N 1.24 3.61 0.00", "B 3.70 -2.13 0.00", "B 4.96 0.01 0.00", "B 3.72 2.18 0.00", "B 2.50 4.33 0.00", "N -3.69 -0.74 0.00", "B -3.76 -2.18 0.00", "N -2.51 -2.88 0.00", "B -2.36 -0.16 0.00", "B -3.63 2.10 0.00", "N -2.30 1.33 0.00", "B -0.03 -4.31 0.00", "B -1.31 -2.07 0.00", "N -0.06 -2.85 0.00"]}, "run_times": ["relaxation with r²SCAN+rVV10 in our DFT code (2 atoms): 4 s on 8 vCPUs (AMD EPYC).", "starting structures, relaxed by the learned potential PET-MAD-S 1.6 (68 atoms): 52 s on 4 vCPUs (AMD EPYC).", "r²SCAN+rVV10 relaxations in our DFT code, with searches for lower electronic states, 22 runs (68 to 69 atoms): 28 to 230 s each on 16 vCPUs (AMD EPYC, Intel Xeon).", "a search for resting places and paths, by the learned potential PET-MAD-S 1.6 (69 atoms): 109 s on 8 vCPUs (Intel Xeon).", "single points in our DFT code, with searches for lower electronic states, by r²SCAN+rVV10, rev-vdW-DF2, RPBE, 3 runs (1 to 69 atoms): 40 to 88 s each on 16 vCPUs (AMD EPYC).", "HSE06+rVV10 single point in our DFT code, started from r²SCAN+rVV10's, with searches for lower electronic states, 3 runs (1 to 69 atoms): 16 to 25 s each on one H200.", "r²SCAN+rVV10 relaxation of the solid metal in our DFT code (2 atoms): 12 s on 8 vCPUs (AMD EPYC)."]}